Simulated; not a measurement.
{"series": "Ions by the loss of vinyl from M(vinyl)(OMe)3, in the gas", "what_changes": "the central atom, M", "about": "These values are gathered from the members' own records, and the series may have further members that aren't given here. A pair of members is compared in the methods that have both. The methods disagree on it if two put it in opposite orders, each by more than any stated margin, and it's otherwise too close to tell if one is within that margin. Signs are counted likewise. A percentage is null where the mean size is within the margin. Agreement between methods doesn't show that they're right.", "quantities": [{"quantity": "the threshold at 0 K of dissociative attachment, with the electron on what is lost, in eV", "methods_and_checks": ["A threshold is the least energy that an electron has to bring for the parts at rest, with no barrier or resonance calculated, and a negative one means that the step gives out energy. Single points in PySCF, in a triple-zeta basis with diffuse functions (quadruple zeta for CCSD(T)), on ωB97X-D3(BJ) structures, with a shared spin–orbit shift and, unless the value is vertical, zero-point energy. A member may never have been made. Each ion has the lowest form that any start reached. Other isomers weren't searched for, and may lie lower. Thresholds of attachment aren't checked against measurements."], "members": [{"member": "e⁻ + Ti(vinyl)(OMe)3 → Ti(OMe)3 + C2H3⁻", "ωB97M-V": 1.96, "PBE0-D3(BJ)": 2.15, "r²SCAN-D4": 2.31, "B2GP-PLYP-D3(BJ)": 2.28}, {"member": "e⁻ + Zr(vinyl)(OMe)3 → Zr(OMe)3 + C2H3⁻", "ωB97M-V": 2.74, "PBE0-D3(BJ)": 2.8, "r²SCAN-D4": 2.72, "B2GP-PLYP-D3(BJ)": 2.87}, {"member": "e⁻ + Hf(vinyl)(OMe)3 → Hf(OMe)3 + C2H3⁻", "ωB97M-V": 3.08, "PBE0-D3(BJ)": 3.09, "r²SCAN-D4": 3.01, "B2GP-PLYP-D3(BJ)": 3.17}], "agreement": {"margin": 0.05, "all methods": {"on_each_member's_sign": {"agree": 3, "disagree": 0}, "on_each_pair's_order": {"agree": 3, "disagree": 0}}, "PBE0-D3(BJ) against ωB97M-V": {"on_each_member's_sign": {"agree": 3, "disagree": 0}, "on_each_pair's_order": {"agree": 3, "disagree": 0}, "mean_difference": 0.0867, "mean_absolute_difference_as_percent_of_the_mean_size": 3.3, "mean_absolute_difference_in_changes_between_members_as_percent_of_their_mean_size": 16.1}, "r²SCAN-D4 against ωB97M-V": {"on_each_member's_sign": {"agree": 3, "disagree": 0}, "on_each_pair's_order": {"agree": 3, "disagree": 0}, "mean_difference": 0.0867, "mean_absolute_difference_as_percent_of_the_mean_size": 5.7, "mean_absolute_difference_in_changes_between_members_as_percent_of_their_mean_size": 37.5}, "B2GP-PLYP-D3(BJ) against ωB97M-V": {"on_each_member's_sign": {"agree": 3, "disagree": 0}, "on_each_pair's_order": {"agree": 3, "disagree": 0}, "mean_difference": 0.18, "mean_absolute_difference_as_percent_of_the_mean_size": 6.9, "mean_absolute_difference_in_changes_between_members_as_percent_of_their_mean_size": 20.5}}}, {"quantity": "the threshold at 0 K of dissociative ionisation, in eV", "methods_and_checks": ["A threshold is the least energy that an electron has to bring for the parts at rest, with no barrier or resonance calculated, and a negative one means that the step gives out energy. Single points in PySCF, in a triple-zeta basis with diffuse functions (quadruple zeta for CCSD(T)), on ωB97X-D3(BJ) structures, with a shared spin–orbit shift and, unless the value is vertical, zero-point energy. A member may never have been made. Each ion has the lowest form that any start reached. Other isomers weren't searched for, and may lie lower. The check that follows covers only the members that are marked as within it. On 16 measured thresholds of dissociative ionisation (of halomethanes, three hydrides and three carbonyls), ωB97M-V is off by a mean of 0.25 eV (2.1%), which passes the limit of 3% that was set beforehand, as do its trends."], "members": [{"member": "e⁻ + Ti(vinyl)(OMe)3 → Ti(OMe)3⁺ + C2H3 + 2 e⁻", "ωB97M-V": 9.43, "PBE0-D3(BJ)": 9.31, "r²SCAN-D4": 9.18, "B2GP-PLYP-D3(BJ)": 9.31}, {"member": "e⁻ + Zr(vinyl)(OMe)3 → Zr(OMe)3⁺ + C2H3 + 2 e⁻", "ωB97M-V": 9.32, "PBE0-D3(BJ)": 9.19, "r²SCAN-D4": 9.04, "B2GP-PLYP-D3(BJ)": 9.29}, {"member": "e⁻ + Hf(vinyl)(OMe)3 → Hf(OMe)3⁺ + C2H3 + 2 e⁻", "ωB97M-V": 9.72, "PBE0-D3(BJ)": 9.58, "r²SCAN-D4": 9.47, "B2GP-PLYP-D3(BJ)": 9.67}], "agreement": {"margin": 0.05, "all methods": {"on_each_member's_sign": {"agree": 3, "disagree": 0}, "on_each_pair's_order": {"agree": 2, "disagree": 0, "too_close_to_tell": 1}}, "PBE0-D3(BJ) against ωB97M-V": {"on_each_member's_sign": {"agree": 3, "disagree": 0}, "on_each_pair's_order": {"agree": 3, "disagree": 0}, "mean_difference": -0.13, "mean_absolute_difference_as_percent_of_the_mean_size": 1.4, "mean_absolute_difference_in_changes_between_members_as_percent_of_their_mean_size": 5.0}, "r²SCAN-D4 against ωB97M-V": {"on_each_member's_sign": {"agree": 3, "disagree": 0}, "on_each_pair's_order": {"agree": 3, "disagree": 0}, "mean_difference": -0.26, "mean_absolute_difference_as_percent_of_the_mean_size": 2.7, "mean_absolute_difference_in_changes_between_members_as_percent_of_their_mean_size": 7.5}, "B2GP-PLYP-D3(BJ) against ωB97M-V": {"on_each_member's_sign": {"agree": 3, "disagree": 0}, "on_each_pair's_order": {"agree": 2, "disagree": 0, "too_close_to_tell": 1}, "mean_difference": -0.0667, "mean_absolute_difference_as_percent_of_the_mean_size": 0.7, "mean_absolute_difference_in_changes_between_members_as_percent_of_their_mean_size": 22.5}}}, {"quantity": "the threshold at 0 K of dissociative attachment, with the electron on what remains, in eV", "methods_and_checks": ["A threshold is the least energy that an electron has to bring for the parts at rest, with no barrier or resonance calculated, and a negative one means that the step gives out energy. Single points in PySCF, in a triple-zeta basis with diffuse functions (quadruple zeta for CCSD(T)), on ωB97X-D3(BJ) structures, with a shared spin–orbit shift and, unless the value is vertical, zero-point energy. A member may never have been made. Each ion has the lowest form that any start reached. Other isomers weren't searched for, and may lie lower. Thresholds of attachment aren't checked against measurements."], "members": [{"member": "e⁻ + Ti(vinyl)(OMe)3 → Ti(OMe)3⁻ + C2H3", "ωB97M-V": 2.6, "PBE0-D3(BJ)": 2.77, "r²SCAN-D4": 2.82, "B2GP-PLYP-D3(BJ)": 2.92}, {"member": "e⁻ + Zr(vinyl)(OMe)3 → Zr(OMe)3⁻ + C2H3", "ωB97M-V": 3.19, "PBE0-D3(BJ)": 3.11, "r²SCAN-D4": 3.01, "B2GP-PLYP-D3(BJ)": 3.17}, {"member": "e⁻ + Hf(vinyl)(OMe)3 → Hf(OMe)3⁻ + C2H3", "ωB97M-V": 3.45, "PBE0-D3(BJ)": 3.33, "r²SCAN-D4": 3.25, "B2GP-PLYP-D3(BJ)": 3.41}], "agreement": {"margin": 0.05, "all methods": {"on_each_member's_sign": {"agree": 3, "disagree": 0}, "on_each_pair's_order": {"agree": 3, "disagree": 0}}, "PBE0-D3(BJ) against ωB97M-V": {"on_each_member's_sign": {"agree": 3, "disagree": 0}, "on_each_pair's_order": {"agree": 3, "disagree": 0}, "mean_difference": -0.01, "mean_absolute_difference_as_percent_of_the_mean_size": 4.0, "mean_absolute_difference_in_changes_between_members_as_percent_of_their_mean_size": 34.1}, "r²SCAN-D4 against ωB97M-V": {"on_each_member's_sign": {"agree": 3, "disagree": 0}, "on_each_pair's_order": {"agree": 3, "disagree": 0}, "mean_difference": -0.0533, "mean_absolute_difference_as_percent_of_the_mean_size": 6.5, "mean_absolute_difference_in_changes_between_members_as_percent_of_their_mean_size": 49.4}, "B2GP-PLYP-D3(BJ) against ωB97M-V": {"on_each_member's_sign": {"agree": 3, "disagree": 0}, "on_each_pair's_order": {"agree": 3, "disagree": 0}, "mean_difference": 0.0867, "mean_absolute_difference_as_percent_of_the_mean_size": 4.1, "mean_absolute_difference_in_changes_between_members_as_percent_of_their_mean_size": 42.4}}}]}